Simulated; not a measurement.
{"film": "amorphous Ga–Zn oxide (Ga:Zn = 1:1)", "defect": "one added H", "method": "Plane-wave PAW DFT in VASP 6.6.1, with the potentials In_d, Ga_d_GW, Zn, O and H, at 450 eV, in a periodic amorphous cell of about 72 metal atoms, made self-consistent at the one k-point (¼, ¼, ¼). Each run begins with a rough one in PBEsol, which in a charged cell gives a BRMIX warning, as it starts from neutral atoms. Every run is a single point at a structure that r²SCAN relaxed in our DFT code, in a cell that a learned potential had quenched. A defect's structure is a minimum from a search about one site. It needn't be the lowest there, nor its charge the stable one. The cell has one defect for about 100 O, and a uniform background cancels any charge. Its O are matched to the perfect film's by the least movement, which also names any vacant site, and a distance from the defect is from the nearest of that site and its H. r²SCAN and LAK are meta-GGAs, and HSE06 is a screened hybrid. A quadrupole coupling, as NMR sees it, is C_Q = eQV_zz/h, where V_zz is the largest principal value in size of the electric field gradient at the nucleus, with the atoms at rest and no spin. η is that tensor's asymmetry, from 0 to 1, and near 1 the sign of C_Q means little. Q is 2.85783 for ²H, −25.58 for ¹⁷O, 772 for ¹¹⁵In, 107 for ⁷¹Ga and 122 for ⁶⁷Zn, in mb (Pyykkö, Mol. Phys. 116, 1328, 2018), the last good to 8%. The cores are frozen, so their polarisation is left out. The atoms described are any H, any hydroxyl's O, the nearest metal to any H on metal and, where electrons are trapped, the nearby metal or pair of metals whose spheres gain most s electrons in r²SCAN. Beside an H, those must also match the metals that hold the electrons in our DFT code. If that leaves no O or no metal, the most changed one is added, which is that within 4 Å whose 1s level the defect moves most, up or down. In, Ga and Zn count as bonded to O within 2.65, 2.35 and 2.5 Å, and to H within 2.45, 2.2 and 2.25, and H to O within 1.3.", "film's_making": "The film is modelled by 8 cubic, periodic and stoichiometric cells of 162 atoms, with no surface and no hydrogen of their own. A learned potential cooled each from a melt, at 10 K/ps from 1,900 to 700 K, at no pressure. r²SCAN relaxed the cells to zero pressure, though a cube keeps a shear stress of about 1 GPa, and aged them: it put a vacancy (neutral, and +2) or a proton at each O, or a hydride beside each metal atom, relaxed, undid that and relaxed again, and kept any form that was over 0.04 eV lower with no O–O or metal–metal bond. A wider search can still find lower ones. A sputtered or ALD film isn't made so, and its structure may differ.", "known_errors": "Against PySCF's r²SCAN with all electrons in 11 small molecules, the gradients at In, Ga and Zn were on average 10 to 12% too small with the usual potentials, and 2 to 4% with semicore ones, which free the next s and p shells. With either they were about 4% too small at O, and 3% too large at H. In four cells of amorphous InGaZnO₄, semicore potentials raised In's by 10%, Ga's by 9% and Zn's by 4%. No value here is corrected for that. In five defects' cells with the usual potentials, a cutoff of 600 eV or four k-points moved an element's in r²SCAN by under 1% on average. No larger cell was tried, and no second code has repeated a film.", "lab_check": "Against seven measured couplings of Zn, Ga and O in crystalline oxides and hydroxides, r²SCAN's median miss was 20%, which misses our bar of 15%, LAK's 20% and HSE06's 18%. r²SCAN's were 20 to 26% too small at three Ga, 43% at the one Zn, and up to 17% too large at three O. With semicore potentials, which we tried afterwards, its median miss was 18%. We found none at In or H, or in a film.", "series": "Quadrupole couplings: added H atoms in amorphous Ga–Zn oxide (Ga:Zn = 1:1)", "cell": {"name": "cell 4, site 106", "atoms_with_no_defect": "Ga36 Zn36 O90", "side_Å": 12.64, "film's_density_g/cm³": 5.17}, "charge": "−1", "hydrogen_is": "H on metal", "atoms_within_4_Å_of_the_defect_or_described_below,_by_their_numbers_in_this_cell,_xyz_in_Å": "H 162: 0.00 0.00 0.00; Ga 4: -0.81 1.35 -0.44; Zn 43: 2.00 0.78 0.46; O 92: 0.72 2.25 0.82; O 103: -1.73 1.12 1.43; O 112: 2.14 -1.07 0.80; Ga 28: 0.75 -2.25 0.86; O 155: 0.06 1.37 -2.20; O 91: -2.13 -0.14 -1.52; O 151: -0.10 -2.69 -0.75; Zn 36: -1.35 -0.53 2.52; Zn 51: 1.70 0.13 -2.46; Zn 57: -1.91 -2.16 -1.17; O 118: -0.41 -2.12 2.27; Zn 59: -0.27 2.14 2.43; O 119: 2.85 1.43 -1.23; Ga 10: -1.25 0.42 -3.23; Zn 71: 0.79 -2.47 -2.36; O 153: -1.88 2.86 -0.80; O 145: 2.54 -1.61 -2.09; O 148: 0.11 -0.85 -3.61; O 144: -0.16 0.51 3.86; Zn 58: 3.56 -1.66 -0.44", "about_this_form": ["This form came from a search for H on metal, which usually isn't the lowest at this charge: in r²SCAN a hydroxyl beside a metal–metal bond is often lower."], "nuclei": [{"nucleus": "²H of atom 162", "is": "an H on metal", "neighbours_(and_how_many_O_each_metal_has)": "Ga at 1.63 Å (5 O), Zn at 2.19 Å (4 O); nearest O at 2.50 and 2.51 Å", "C_Q_MHz": {"r²SCAN": 0.057, "LAK": 0.059, "HSE06": 0.058}, "η": {"r²SCAN": 0.14, "LAK": 0.13, "HSE06": 0.15}}, {"nucleus": "¹⁷O of atom 92", "is": "the most changed O within 4 Å", "neighbours_(and_how_many_O_each_metal_has)": "Ga at 1.85 Å (4 O), Zn at 1.89 Å (4 O), Zn at 1.98 Å (4 O), Ga at 2.17 Å (5 O)", "from_the_defect_Å": 2.5, "in_the_perfect_film": "Ga at 1.90 Å (4 O), Zn at 1.92 Å (4 O), Ga at 1.99 Å (4 O), Zn at 2.00 Å (4 O)", "moved_from_there_Å": 0.09, "in_the_perfect_film_in_r²SCAN": {"C_Q_MHz": 1.63, "η": 0.57}, "C_Q_MHz": {"r²SCAN": -2.11, "LAK": -1.99, "HSE06": -2.19}, "η": {"r²SCAN": 0.63, "LAK": 0.6, "HSE06": 0.65}}, {"nucleus": "⁷¹Ga of atom 4", "is": "the nearest metal to an H on metal", "neighbours": "O at 1.89, 1.96, 2.10, 2.17 and 2.27 Å; H at 1.63 Å; nearest metal Ga at 2.97 Å", "from_the_defect_Å": 1.63, "in_the_perfect_film": "O at 1.81, 1.81, 1.94 and 1.99 Å; nearest metal Zn at 2.95 Å", "moved_from_there_Å": 0.3, "in_the_perfect_film_in_r²SCAN": {"C_Q_MHz": 29.3, "η": 0.64}, "C_Q_MHz": {"r²SCAN": 33.5, "LAK": 34.0, "HSE06": 34.4}, "η": {"r²SCAN": 0.96, "LAK": 0.97, "HSE06": 0.97}}], "other_atoms_within_4_Å": {"columns": "the atom (and its neighbours), its distance from the defect in Å, C_Q in MHz in the perfect film in r²SCAN, the same here in r²SCAN, LAK and HSE06, and η here in r²SCAN", "rows": ["Zn 43 (4 O and 1 H, was 4 O) 2.19 -13.8 -18.7 -19.0 -19.5 0.14", "O 103 (Ga2Zn2) 2.51 3.59 -2.48 -2.36 -2.62 0.83", "O 112 (GaZn2) 2.52 4.97 -3.62 -3.45 -3.76 0.85", "Ga 28 (4 O) 2.52 18.8 22.4 22.6 23.3 0.49", "O 155 (Ga2Zn2, was Ga2Zn) 2.59 5.18 3.34 3.20 3.48 0.48", "O 91 (Ga3Zn, was Ga2Zn) 2.62 3.30 2.66 2.56 2.70 0.61", "O 151 (GaZn2) 2.80 4.80 5.23 4.92 5.33 0.82", "Zn 36 (4 O) 2.91 26.3 24.1 24.5 24.6 0.75", "Zn 51 (5 O) 3.00 13.7 -16.5 -17.0 -17.3 0.71", "Zn 57 (4 O) 3.11 16.4 18.4 18.6 18.6 0.55", "O 118 (GaZn2) 3.13 4.83 4.69 4.38 4.89 0.06", "Zn 59 (4 O) 3.25 -31.0 -31.5 -31.6 -33.1 0.50", "O 119 (GaZn3) 3.42 3.25 -3.84 -3.72 -3.96 0.57", "Ga 10 (5 O) 3.48 -20.2 -24.4 -24.6 -25.4 0.66", "Zn 71 (4 O) 3.51 -27.6 -29.6 -29.7 -31.3 0.88", "O 153 (Ga2Zn) 3.52 4.93 5.13 4.88 5.29 0.97", "O 145 (Zn4) 3.66 2.69 2.85 2.74 2.91 0.69", "O 148 (Ga2Zn2) 3.71 -3.46 3.47 3.27 3.62 0.82", "O 144 (GaZn3) 3.90 2.33 2.60 2.34 2.76 0.17", "Zn 58 (4 O) 3.96 -18.1 -14.0 -14.1 -14.4 0.45"]}, "run_times": ["r²SCAN ground state, with core levels and field gradients, in VASP, 2 runs (162 to 163 atoms): 352 to 438 s each on 16 vCPUs (AMD EPYC, Intel Xeon).", "LAK ground state, with core levels and field gradients, in VASP (163 atoms): 702 s on 16 vCPUs (AMD EPYC).", "HSE06 ground state, with core levels and field gradients, in VASP (163 atoms): 4,296 s on 16 vCPUs (AMD EPYC)."]}